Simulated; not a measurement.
{"formula": "Sc5Ge2Sb2", "space_group": "Cmce", "property": "magnetic moments under pressure", "method": {"name": "r²SCAN, from cells of slightly less and more volume with the shape and atoms relaxed, at 0 K", "program": "dft", "known_error": "In our tests of r²SCAN on three strongly magnetic metals, the net moment's fall with pressure was within 12% of the measured one in two of them, but three times too small in YFe₂, and in 29 crystals whose d ln m/d ln V was 1 or more, another meta-GGA found no magnetic order in half, and typically differed by a factor of two in the rest."}, "notes": ["The values leave out spin–orbit coupling."], "caution": "The crystal's structure or ground state is in some doubt; see the notes after the results.", "structure": {"cell": {"a": 14.238, "b": 7.451, "c": 7.466}, "sites": [["Sc", "4a", 0, 0, 0], ["Sc", "16g", 0.1249, 0.1612, 0.3384], ["Ge", "8f", 0, 0.1411, 0.6396], ["Sb", "8d", 0.2051, 0, 0]], "relaxed_in": "r²SCAN", "starting_structure": "a calculated one from the Alexandria database"}, "values": {"log_moment_slope_with_log_volume": 7.77, "hydrostatic_bulk_modulus_GPa": 76.9}, "ground_state": {"method": "r²SCAN", "program": "dft", "energy_above_hull_meV_per_atom": 0, "magnetic_order": "ferromagnetic", "kind_of_order_is_decided_in_this_method": false}, "notes_on_the_results": {"notes": ["With 2% less and more volume (steps of 0.02 in ln V), and the shape and atoms relaxed, in the same magnetic order, the pressure changes by +1.60 and −1.47 GPa, which is a bulk modulus of 76.9 GPa. Each 1% of volume changes a by 0.27%, b by 0.36% and c by 0.37%.", "The integral of the spin density's size, which is 0.09 μB per atom, changes by −16.52% when squeezed and by +14.56% when stretched, so d ln m/d ln V is 7.77. The net moment changes by −0.101 and +0.086 μB per formula unit.", "The remaining notes are on the crystal's structure and ground state.", "The magnetic order is undecided, since the lowest states are too close to rank with confidence. DFT often gives a metal weak moments that the real one lacks, so this one's may not be real."]}, "run_times": {"this_property": ["r²SCAN relaxation in a fixed cell, 6 runs (18 atoms, 300 k-points, spin-polarised): from 65 s (1 step) to 5.5 min (3 steps) on 16 vCPUs, summing to 16 min."]}}